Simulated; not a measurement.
{"formula": "LaY3Mo4O14", "space_group": "P-1", "property": "orbital make-up of the electronic states", "method": {"name": "r²SCAN+U (U = 2.7 eV on Mo), with Löwdin's projections of the states", "program": "our DFT code", "known_error": "In our tests on eleven compounds of Cr to Ni, VASP's U, which acts on other orbitals than our DFT code's, gave the d states 1 to 9 points more of the valence edge, in one made the lowest empty state another band's, and moved the d states' centre up by up to 0.4 eV and the anion's p down by up to 0.6 in the five where those were compared, while another choice of orbitals often changes a share by 10 to 60% of itself."}, "notes": ["Our DFT code projects the states on free atoms' orbitals, made orthogonal by Löwdin's method, and our own script averages over energy, so counts and shares are approximate.", "A shell's centre is the mean energy of the middle 80% of its filled states, over all its element's atoms, and its marks are the means around their 10% and 90% points. Its count includes its share of the bonds, so a formally empty shell has one too.", "What a shell has below the lowest energy that is counted, as in the 2s bands of N, O and F, is left out, so its count can be short.", "Energies are from the valence-band top, and states are counted down to −12 eV. A shell may have gaps between its marks, so its centre is a mean and needn't be a level. Weight in a distant band can pull a mark far out, and the centre too.", "The U lowers the filled states of the shell that it acts on and raises the empty ones, so these figures depend on its size.", "The shares of the highest filled and the lowest empty state are means over any states that are degenerate with them. Those within 0.3 eV can differ, since a flatter band nearby can outweigh that state.", "The rest of the states lies in shells that aren't named, such as most elements' outer s, or in no orbital, as between the atoms. Most metals' empty p shells aren't projected on, so their neighbours' counts and shares take in part of that weight.", "The d shells of La and Y are wide enough to take in part of the neighbours' states, so their weight in the filled states can be too high.", "The f shell of La is empty in the free atom, so its count is mixed in from other states, and its weight in the filled states depends much on the projection.", "The remaining notes are on the crystal's structure and ground state.", "The gap in r²SCAN+U may be too narrow, but a U on Mo or W can also open a gap in a crystal that is really a metal.", "r²SCAN+U can choose the wrong magnetic order, or give one to a crystal that really has none.", "With a U, an order of the d orbitals can distort a crystal far more than it really does."], "caution": "The crystal's structure or ground state is in some doubt; see the notes after the results.", "values": {"filled_shells": {"La 5d": {"electrons_per_atom": 1.1, "centre_eV": -4.7, "lower_mark_eV": -6.2, "upper_mark_eV": -3.0}, "La 4f": {"electrons_per_atom": 0.2, "centre_eV": -3.5, "lower_mark_eV": -5.2, "upper_mark_eV": -2.3}, "Y 4d": {"electrons_per_atom": 1.1, "centre_eV": -4.47, "lower_mark_eV": -6.0, "upper_mark_eV": -2.6}, "Mo 4d": {"electrons_per_atom": 3.7, "centre_eV": -3.99, "lower_mark_eV": -6.6, "upper_mark_eV": -0.6}, "O 2p": {"electrons_per_atom": 4.9, "centre_eV": -4.05, "lower_mark_eV": -6.1, "upper_mark_eV": -2.3}}, "shares_within_0.3_eV_of_the_valence_band_top_percent": {"Mo 4d": 56, "O 2p": 39, "Y 4d": 2, "the rest": 3}, "shares_within_0.3_eV_of_the_conduction_band_bottom_percent": {"Mo 4d": 76, "O 2p": 20, "Y 4d": 1, "La 5d": 1, "the rest": 2}, "shares_of_the_highest_filled_state_percent": {"Mo 4d": 53, "O 2p": 42, "Y 4d": 2, "the rest": 3}, "shares_of_the_lowest_empty_state_percent": {"Mo 4d": 80, "O 2p": 15, "Y 4d": 2, "La 5d": 1, "the rest": 1}, "other_spins_edge_below_the_valence_band_top_eV": 2.04, "other_spins_edge_above_the_conduction_band_bottom_eV": 1.26, "top_and_bottom_have_opposite_spins": false}, "structure": {"cell": {"a": 7.306, "b": 7.318, "c": 7.346, "alpha": 60.28, "beta": 60.43, "gamma": 60.16}, "sites": [["La", "1a", 0, 0, 0], ["Y", "1b", 0, 0, 0.5], ["Y", "1f", 0.5, 0, 0.5], ["Y", "1g", 0, 0.5, 0.5], ["Mo", "1c", 0, 0.5, 0], ["Mo", "1d", 0.5, 0, 0], ["Mo", "1e", 0.5, 0.5, 0], ["Mo", "1h", 0.5, 0.5, 0.5], ["O", "2i", 0.1306, 0.1297, 0.611], ["O", "2i", 0.1591, 0.1706, 0.0891], ["O", "2i", 0.1662, 0.5694, 0.1029], ["O", "2i", 0.1668, 0.5897, 0.6592], ["O", "2i", 0.4082, 0.8414, 0.3282], ["O", "2i", 0.4191, 0.8317, 0.9139], ["O", "2i", 0.4253, 0.3999, 0.3411]], "relaxed_in": "r²SCAN+U (U = 2.7 eV on Mo)", "starting_structure": "a guess, made by putting other elements into another crystal's structure, and relaxing or resizing it with learned potentials"}, "ground_state": {"method": "r²SCAN+U", "program": "our DFT code", "energy_above_hull_meV_per_atom": 2, "magnetic_order": "ferromagnetic"}, "notes_on_the_results": {"notes": ["The remaining notes are on the crystal's structure and ground state.", "The crystal's relaxation began in space group R-3m with 22 atoms in the primitive cell, and didn't keep that symmetry.", "The gap depends on the magnetic order: on the k-points of the final runs in r²SCAN+U, an order with opposed spins at +9.6 meV per Mo has a gap about 0.4 eV wider than the given order's.", "The electrons with a U may settle in several states, and this is the lowest that a search found in this cell."]}, "run_times": {"this_property": ["Our DFT code, r²SCAN+U single point with density of states (22 atoms, 5×5×5 k-mesh, 900-point k-mesh for the density of states, spin-polarised): 3.4 min on 16 vCPUs (AMD EPYC)."]}}